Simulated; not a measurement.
{"formula": "K2RhF6", "space_group": "P-3m1", "property": "orbital make-up of the electronic states", "method": {"name": "r²SCAN, with Löwdin's projections of the states", "program": "our DFT code", "known_error": "In our tests on 61 crystals, our DFT code and VASP agreed within 0.05 eV on a centre and 1 point on a share nine times in ten, but another choice of orbitals often changes a share by 10 to 60% of itself, and typically moves a centre by 0.1 eV, or by 0.3 for an early metal's d and 0.7 for a metal's p."}, "notes": ["Our DFT code projects the states on free atoms' orbitals, made orthogonal by Löwdin's method, and our own script averages over energy, so counts and shares are approximate.", "A shell's centre is the mean energy of the middle 80% of its filled states, over all its element's atoms, and its marks are the means around their 10% and 90% points. Its count includes its share of the bonds, so a formally empty shell has one too.", "What a shell has below the lowest energy that is counted, as in the 2s bands of N, O and F, is left out, so its count can be short.", "Energies are from the valence-band top, and states are counted down to −12 eV, or −17 for K 3p. A shell may have gaps between its marks, so its centre is a mean and needn't be a level. Weight in a distant band can pull a mark far out, and the centre too.", "The shares of the highest filled and the lowest empty state are means over any states that are degenerate with them. Those within 0.3 eV can differ, since a flatter band nearby can outweigh that state.", "The rest of the states lies in shells that aren't named, such as most elements' outer s, or in no orbital, as between the atoms. Most metals' empty p shells aren't projected on, so their neighbours' counts and shares take in part of that weight.", "The remaining notes are on the crystal's structure and ground state.", "r²SCAN can choose the wrong magnetic order, or give one to a crystal that really has none."], "caution": "The crystal's structure or ground state is in some doubt; see the notes after the results.", "values": {"filled_shells": {"K 3p": {"electrons_per_atom": 6.0, "centre_eV": -11.25, "lower_mark_eV": -11.3, "upper_mark_eV": -11.2}, "Rh 4d": {"electrons_per_atom": 6.6, "centre_eV": -3.38, "lower_mark_eV": -6.2, "upper_mark_eV": -0.1}, "F 2p": {"electrons_per_atom": 5.6, "centre_eV": -3.57, "lower_mark_eV": -5.6, "upper_mark_eV": -2.1}}, "shares_within_0.3_eV_of_the_valence_band_top_percent": {"Rh 4d": 61, "F 2p": 37, "the rest": 2}, "shares_within_0.3_eV_of_the_conduction_band_bottom_percent": {"Rh 4d": 68, "F 2p": 31, "the rest": 2}, "shares_of_the_highest_filled_state_percent": {"Rh 4d": 59, "F 2p": 40, "the rest": 1}, "shares_of_the_lowest_empty_state_percent": {"Rh 4d": 69, "F 2p": 28, "the rest": 2}}, "structure": {"cell": {"a": 5.716, "c": 4.61}, "sites": [["K", "2d", "1/3", "2/3", 0.286], ["Rh", "1a", 0, 0, 0], ["F", "6i", 0.1618, 0.8382, 0.7707]], "relaxed_in": "r²SCAN", "starting_structure": "a calculated one from the Materials Project"}, "ground_state": {"method": "r²SCAN", "program": "our DFT code", "energy_above_hull_meV_per_atom": 0, "magnetic_order": "antiferromagnetic"}, "notes_on_the_results": {"notes": ["The highest energy at which K 3p holds most of the states is −11.11 eV, and the next band begins 4.70 eV above that.", "The remaining notes are on the crystal's structure and ground state.", "Learned potentials relaxed some other structures of this formula and put them higher, and DFT didn't calculate them, so one may still be lower.", "Without a U, the gap in r²SCAN of a compound with moments on an open d shell can be several times too narrow.", "The ground state leaves out spin–orbit coupling, which is strong on Rh, and can change or remove the moments, and with them the order and any gap."]}, "run_times": {"this_property": ["Our DFT code, r²SCAN single point with density of states (18 atoms, 144 k-points, 726-point k-mesh for the density of states, spin-polarised): 25 s on 16 vCPUs (AMD EPYC)."]}}